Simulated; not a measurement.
{"formula": "Ba3PdAs4", "space_group": "Immm", "property": "optical response and colour of a metal", "method": {"name": "r²SCAN+rVV10", "program": "dft", "known_error": "In our tests on 21 metals, its reflectance near 633 nm missed the measured one by 4 percentage points in the median, but by 19 to 28 in copper, TiN and AuAl₂, and in an earlier test by 38 in VN."}, "notes": ["The spectrum is that of independent particles, without local fields or spin–orbit coupling. The free electrons' damping isn't calculated, but taken as 0.1 eV. The transitions between bands are smeared by 0.1 eV, and their lifetimes, which would smooth peaks and dips, are left out.", "A reflectance is a flat surface's at normal incidence, and the colour is that of its mirror reflection in daylight. They and ε are means over polarisations. The film is free-standing and has that mean ε, and the sunlight is AM1.5G. The sphere is far smaller than the wavelength, and a value for a range is a mean over photon energy. The dip is the lowest clear local minimum from 390 to 750 nm, and its place is only rough."], "caution": "Some of these results are doubtful; see the notes after them.", "structure": {"cell": {"a": 5.094, "b": 5.82, "c": 16.267}, "sites": [["Ba", "2a", 0, 0, 0], ["Ba", "4j", 0.5, 0, 0.3076], ["Pd", "2c", 0.5, 0.5, 0], ["As", "8l", 0, 0.2846, 0.3839]], "relaxed_in": "r²SCAN+rVV10", "starting_structure": "a calculated one from the Alexandria database"}, "values": {"unscreened_plasma_energy_of_free_electrons_eV": null, "polarisation_of_plasmon_and_onset": "none, as they are those of the mean ε", "lowest_plasmon_eV": null, "interband_onset_eV": null, "reflectance_percent": {"450 nm": 39, "550 nm": 35, "633 nm": 36, "650 nm": 36}, "permittivity_at_633_nm": {"ε1": 9.3, "ε2": 8.6}, "dip_in_reflectance": {"wavelength_nm": 400, "reflectance_percent": 36}, "interband_ε2": {"0.5 eV": 4.9, "0.75 eV": 4.1, "1 eV": 3.9, "1.25 eV": 8.8, "1.5 eV": 12, "2 eV": 8.8, "3 eV": 11, "5 eV": 6.5}, "colour_CIELAB": {"L*": 66, "a*": 4, "b*": -4, "C*": 6}, "sunlight_absorbed_by_an_opaque_piece_percent": 65, "daylight_through_a_10_nm_film_percent": 43, "width_of_hyperbolic_range_eV": 0.0, "absorption_of_a_small_sphere_in_water_um2_per_um3": {"400 to 700 nm": 10, "700 to 1350 nm": 3.1}, "mean_interband_ε2_from_800_to_2500_nm": 6.7}, "ground_state": {"method": "r²SCAN+rVV10", "program": "dft", "energy_above_hull_meV_per_atom": 67, "magnetic_order": "none"}, "notes_on_the_results": {"notes": ["In this method it is a semimetal, whose few free carriers depend on how the Fermi level is smeared. Their plasma energy comes out about 1.2 eV (0.9 along a, 1.9 along b and 0.5 along c), which is too rough to count as a value, and the plasmon gets none either.", "Up to 8 eV, the mean ε₂ of the transitions between bands has local peaks of 13 at 1.4 eV, 9.2 at 2.1 eV and 13 at 2.8 eV. It is already over 1 at 0.3 eV, the lowest energy that is looked at, so no onset is given.", "At 633 nm, by axis, ε is 7.4 + 3.1i along a, 3.1 + 13i along b and 18 + 9.6i along c. Depending on the polarisation, it reflects 24% along a, 43% along b and 42% along c, a contrast of 19 points.", "The absorption of a small sphere of it in water has no strong, clear peak between 0.5 and 5 eV, but rises to 54 μm² per μm³ by 5 eV. The sphere's plasmon needs ε₁ near −3.5 and a small ε₂.", "From 3.30 eV to 6.25 eV, ε₁ is negative for one polarisation and positive for another, and that is the widest of several such stretches. But to count as hyperbolic it has to be larger in size than ε₂ in both, and no such range is 0.05 eV wide. Within that stretch it comes nearest at 3.69 eV, where ε is 6.6 + 9.6i along a, −6.1 + 8.9i along b and 4.8 + 7.9i along c."]}, "run_times": {"this_property": ["r²SCAN+rVV10 single point with independent-particle optics (8 atoms, 240 k-points, 120-point k-mesh for the optics, 141 bands, k·p interpolation between the k-points): 81 s on 4 vCPUs (Intel Xeon)."]}}